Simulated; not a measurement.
{"formula": "ZrTaVO6", "space_group": "P4_2nm", "property": "a calculation that gave no result", "of": {"calculation": "piezoelectricity"}, "method": {"name": "piezoelectricity, for the crystal as relaxed in r²SCAN+U (U = 1 eV on V)", "program": "dft"}, "notes": ["Perturbation theory here doesn't take r²SCAN+U with spin. So this calculation moves atoms for the vibrations and the Born charges, and takes the electronic permittivity from HSE06, or failing that from PBEsol. It also repeats the whole in PBEsol, for comparison.", "The remaining notes are on the crystal's structure and ground state.", "In our tests on oxides, the gap in r²SCAN with a U missed measured ones by 0.5 eV on average, and was about as often too wide as too narrow.", "r²SCAN+U can choose the wrong magnetic order, or give one to a crystal that really has none."], "caution": "The crystal's structure or ground state is in some doubt; see the notes after the results.", "structure": {"cell": {"a": 4.743, "c": 9.355}, "sites": [["Zr", "2a", 0, 0, 0], ["Ta", "2a", 0, 0, 0.3367], ["V", "2a", 0, 0, 0.67], ["O", "4c", 0.1898, 0.1898, 0.4998], ["O", "4c", 0.1983, 0.1983, 0.1783], ["O", "4c", 0.2034, 0.2034, 0.8324]], "relaxed_in": "r²SCAN+U (U = 1 eV on V)", "starting_structure": "a calculated one from the Alexandria database"}, "ground_state": {"method": "r²SCAN+U", "program": "dft", "energy_above_hull_meV_per_atom": 35, "magnetic_order": "antiferromagnetic", "kind_of_order_is_decided_in_this_method": false}, "notes_on_the_results": {"notes": ["Under a small strain the magnetic atoms' orbitals changed their filling, so the response couldn't be followed.", "The remaining notes are on the crystal's structure and ground state.", "The magnetic order is undecided, since the lowest states are too close to rank with confidence.", "The gap depends on the order: in r²SCAN+U and on the same k-points, another state, with a net moment of 2.0 μB per formula unit, has a gap that is 0.09 eV narrower."]}, "run_times": {"this_calculation": ["r²SCAN+U finite-difference Γ-point phonons with their ground state (36 atoms, 32 k-points, spin-polarised): 73 min on 16 vCPUs (AMD EPYC).", "r²SCAN+U single point with Berry-phase polarisation, 61 runs (36 atoms, spin-polarised): from 45 s (54 k-points) to 3.0 min (112 k-points) on 16 vCPUs, summing to 76 min.", "HSE06 single point (36 atoms, 12 k-points, spin-polarised): 12 min on 16 vCPUs (AMD EPYC).", "HSE06 DFPT permittivity and Born charges with their ground state (36 atoms, 12 k-points, further k-points of its own for the field's response, spin-polarised): 9.0 min on 32 vCPUs (AMD EPYC).", "Together these used 48 vCPU-hours."]}}